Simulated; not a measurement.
{"formula": "Sr2FeSbO6", "space_group": "P2_1/c", "property": "Bader charges", "method": {"name": "r²SCAN+U (U = 2.5 eV on Fe), with Bader's analysis of the density", "program": "our DFT code", "known_error": "In our tests on over 100 crystals, our DFT code's and VASP's mean charges of an element differed by 0.01 e in the median, and by about 0.3 e at most, in perchlorates, where our DFT code's match a calculation with all the electrons."}, "notes": ["A Bader charge is not an oxidation state: in a salt it's usually smaller, and in an alloy it also counts how the atoms share the space.", "Our own script averages the atoms' charges, and gives any maximum of the density on a bond between two like atoms of a non-metal or metalloid to those atoms.", "The values leave out spin–orbit coupling.", "The remaining notes are on the crystal's structure and ground state.", "In our tests on oxides, the gap in r²SCAN with a U missed measured ones by 0.5 eV on average, and was about as often too wide as too narrow.", "r²SCAN+U can choose the wrong magnetic order, or give one to a crystal that really has none."], "values": {"mean_charges_e": {"Sr": 1.63, "Fe": 1.97, "Sb": 3.05, "O": -1.38}, "mean_basin_volumes_Å3": {"Sr": 15.7, "Fe": 7.4, "Sb": 8.6, "O": 12.9}}, "structure": {"cell": {"a": 5.629, "b": 5.601, "c": 9.712, "beta": 125.43}, "sites": [["Sr", "4e", 0.2474, 0.0091, 0.7498], ["Fe", "2a", 0, 0, 0], ["Sb", "2d", 0.5, 0, 0.5], ["O", "4e", 0.2129, 0.2341, 0.4742], ["O", "4e", 0.2407, 0.738, 0.4742], ["O", "4e", 0.3019, 0.0032, 0.2523]], "relaxed_in": "r²SCAN+U (U = 2.5 eV on Fe)", "starting_structure": "a calculated one from the Alexandria database"}, "ground_state": {"method": "r²SCAN+U", "program": "our DFT code", "energy_above_hull_meV_per_atom": 0, "magnetic_order": "antiferromagnetic"}, "run_times": {"this_property": ["Our DFT code, r²SCAN+U single point with Bader charges (40 atoms, 90 k-points, spin-polarised): 2.5 min on 16 vCPUs (AMD EPYC)."]}}